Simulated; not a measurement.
{"material": "amorphous SiO₂/largely crystalline HfO₂ with an oxide layer of 50% Li and 50% Mg", "family": "dipole layers between amorphous silica and largely crystalline hafnia", "design": {"dopant": "Li", "codopant": "Mg", "share": 50}, "added_cations_1e14_per_cm2": {"Li": 3.63, "Mg": 3.63}, "method": "Learned potentials made this structure. NEP89 quenched the two films, and PET-MAD relaxed them, and then, with every mass set to 25 u, melted the middle of the stack at 5000 K, held it at 3200 K for 4.5 ps, cooled it to 1400 K in 9 ps and then to 100 K, and relaxed it. r²SCAN at 500 eV (PAW, Γ point, dipole correction) then relaxed it for up to 12 steps, towards 0.12 eV/Å. Atoms tagged 0 stayed where the potentials put them, and those tagged 2 moved as one body. The undoped stacks' and crystalline oxides' values were calculated beforehand in the DFT code, with the same PAW files. A threshold shift is the vacuum step of a blank, which is the same stack with a layer of HfO₂, less this stack's.", "check_against_measurements": "This method missed its check: for six elements, differences between mean shifts were 0.32 V off, where 0.25 was allowed and predicting no change gives 0.44. That supports a large change's direction, and not its size. The other quantities are unchecked. No measured shift was compared for Li.", "limits": "There is no silicon channel, gate metal or fixed charge, and the layer was put at the interface by hand. The potentials have no explicit long-range electrostatics. PET-MAD's energies favour large dipoles more than r²SCAN's do, so it probably exaggerates differences between layers. The slab's free faces can set its gap. The melt's height is fixed by an assumed volume for each oxide, which the added thickness mostly repeats.", "note": "This is one small glass. Its step scatters from glass to glass by 0.6 to 1.2 V, depending on the layer, so only the mean of many is a prediction. A state's shares are as the DFT code divides it among the atoms, and another division would give other shares.", "zero_of_the_shifts": "The blank only adds HfO₂ to HfO₂, which should shift nothing, yet its vacuum step lies 0.26 ± 0.05 V from that of the stack with no layer, for an unknown cause. So the zero of these shifts is unsure by about that much, and those from the blank were mostly more negative than the measured ones.", "threshold_shift_of_all_cells_V": {"mean": -0.678, "standard_error": 0.085, "cells": 128, "mean_from_the_stack_with_no_layer": -0.414}, "r2SCAN": {"vacuum_step_hafnia_less_silica_eV": -0.166, "slab_gap_eV": 4.193, "highest_filled_state_shares": {"Si": 0.0, "O": 0.94, "Hf": 0.05, "Li": 0.0, "Mg": 0.0}, "lowest_empty_state_shares": {"Si": 0.06, "O": 0.55, "Hf": 0.32, "Li": 0.02, "Mg": 0.04}, "threshold_shift_V": -1.751, "largest_force_left_eV_per_angstrom": 0.109, "dopants": {"Li": {"effective_coordination_number": 2.84, "oxygen_bond_angstrom": 2.016, "share_of_its_oxygens_on_Si": 0.67, "share_of_its_oxygens_on_Hf": 0.67}, "Mg": {"effective_coordination_number": 4.27, "oxygen_bond_angstrom": 2.003, "share_of_its_oxygens_on_Si": 0.6, "share_of_its_oxygens_on_Hf": 0.6}}, "Si_O_Si_bridges": 42, "oxygens_on_one_Si": 12, "O_O_bonds": 0}, "structure_from_the_learned_potentials": {"cell_angstrom": [10.5, 10.5, 28.0], "elements": "Si Si O O Si O Si O O O O O Si O O O Si O O O O Si O O Si O O O O O Si O O O O O O Si O O Si O O O Si O O O O O O Si O Si O O O Si O Si Si O Si Si Si Si Si O Si O Si O O O O Hf O Hf O O Hf O O Hf Hf Hf O Hf Hf O Hf O O O O O O O O Hf Hf O O O Hf Hf O Hf O O O O O Hf O O Hf Hf O O O Hf O O O O O Hf O O O Hf Hf O O O O Hf Hf Hf O O O O Li Mg O O O Li Mg Mg O Li Li O Mg O", "tags": "11101100101010010100111100111001100011101110011100100000011110100000011022212222111112112111122221212221221222112112221111211121112221221121212111111111111111", "positions_angstrom": [[9.94, 8.753, 11.356], [9.816, 4.52, 11.23], [9.504, 7.738, 10.09], [8.092, 8.083, 7.882], [0.226, 2.878, 9.198], [8.632, 5.737, 11.335], [3.524, 4.917, 7.908], [3.116, 3.634, 6.963], [9.203, 10.094, 10.768], [4.098, 6.416, 5.416], [4.196, 3.424, 11.739], [0.769, 2.7, 5.987], [9.387, 1.549, 15.046], [2.774, 8.664, 6.386], [2.64, 6.227, 7.549], [7.767, 1.375, 9.63], [5.498, 5.743, 6.048], [0.366, 4.332, 9.976], [1.29, 6.825, 5.46], [4.812, 10.078, 5.98], [5.464, 10.0, 10.314], [4.519, 4.728, 10.851], [1.011, 8.718, 11.643], [3.126, 0.651, 10.844], [6.309, 0.128, 6.174], [5.06, 5.32, 7.555], [4.248, 8.824, 12.413], [4.367, 5.99, 11.881], [3.57, 4.727, 9.534], [6.863, 2.955, 7.617], [2.055, 2.389, 6.943], [5.085, 1.808, 9.283], [2.026, 10.008, 17.924], [10.346, 6.828, 7.801], [1.585, 2.335, 8.501], [8.13, 5.674, 8.895], [10.272, 0.177, 14.963], [7.005, 1.122, 13.262], [5.745, 2.143, 13.41], [6.619, 6.899, 5.992], [8.858, 1.166, 10.785], [10.293, 1.834, 10.372], [6.654, 8.032, 11.293], [3.594, 10.123, 8.415], [2.75, 7.057, 6.155], [8.536, 3.599, 10.611], [6.099, 4.748, 10.405], [6.409, 10.174, 12.865], [6.418, 1.572, 5.415], [9.166, 7.465, 5.56], [7.842, 1.111, 14.638], [3.431, 10.082, 6.809], [10.021, 4.987, 6.05], [7.791, 7.989, 6.275], [2.642, 0.963, 6.445], [6.151, 4.342, 5.441], [6.517, 0.387, 7.759], [4.481, 6.096, 13.527], [0.143, 4.563, 12.563], [4.212, 0.44, 9.734], [4.466, 3.129, 13.325], [9.66, 3.036, 7.97], [7.656, 4.927, 10.241], [9.029, 7.041, 8.722], [10.364, 6.546, 6.19], [6.956, 3.012, 5.984], [6.589, 1.735, 8.645], [8.534, 3.008, 5.588], [9.867, 3.431, 6.395], [9.28, 2.171, 16.517], [5.653, 9.197, 11.75], [7.341, 9.453, 5.722], [5.944, 7.365, 22.579], [8.337, 9.114, 20.572], [3.137, 0.364, 22.526], [2.74, 3.3, 16.066], [5.615, 2.115, 20.768], [9.754, 0.361, 21.057], [5.944, 0.365, 22.579], [3.087, 9.116, 20.57], [1.764, 6.802, 15.823], [0.29, 6.702, 14.34], [2.097, 3.433, 18.152], [1.915, 1.416, 18.66], [1.635, 10.114, 15.858], [7.088, 9.114, 22.156], [1.857, 1.565, 16.546], [8.422, 5.368, 18.315], [4.502, 7.365, 21.052], [2.554, 9.98, 14.13], [3.79, 8.999, 18.219], [3.661, 5.173, 16.708], [3.084, 6.74, 14.054], [5.615, 5.614, 20.767], [3.086, 2.116, 20.57], [0.695, 0.362, 22.582], [3.086, 5.618, 20.57], [4.658, 2.652, 16.461], [8.385, 3.866, 22.531], [9.951, 4.894, 14.608], [1.84, 5.612, 22.157], [5.944, 3.866, 22.581], [0.365, 9.113, 20.769], [3.259, 8.46, 16.251], [7.089, 5.614, 22.157], [1.84, 2.112, 22.157], [9.992, 2.788, 14.188], [7.089, 2.114, 22.158], [0.694, 3.863, 22.585], [3.135, 3.865, 22.525], [8.942, 5.461, 16.347], [8.132, 5.845, 13.965], [8.336, 2.116, 20.573], [7.263, 6.658, 15.538], [8.077, 8.387, 16.01], [3.136, 7.365, 22.528], [9.752, 7.362, 21.057], [4.503, 3.866, 21.053], [10.4, 0.885, 18.844], [9.672, 3.918, 18.947], [6.55, 5.923, 17.233], [2.768, 5.393, 18.559], [0.364, 5.613, 20.77], [4.157, 0.441, 18.92], [5.789, 8.957, 17.719], [1.36, 6.408, 17.714], [0.364, 2.113, 20.772], [5.464, 4.155, 17.403], [4.477, 4.094, 19.02], [8.138, 1.559, 12.17], [0.696, 7.362, 22.582], [1.841, 9.111, 22.156], [9.752, 3.862, 21.058], [1.304, 4.651, 15.451], [8.385, 7.365, 22.532], [8.386, 0.363, 22.53], [5.63, 7.077, 14.225], [7.681, 8.957, 18.021], [4.504, 0.366, 21.054], [8.778, 2.068, 18.374], [5.615, 9.116, 20.766], [8.749, 7.33, 18.702], [8.336, 5.617, 20.572], [3.988, 7.164, 18.948], [7.149, 9.183, 9.602], [3.985, 8.635, 14.374], [9.186, 8.41, 12.755], [7.241, 3.555, 18.137], [0.606, 8.445, 16.017], [5.714, 0.879, 17.914], [9.71, 8.654, 14.674], [7.818, 7.096, 12.472], [7.624, 0.423, 18.195], [1.404, 7.085, 12.815], [1.223, 2.966, 13.238], [4.895, 4.585, 14.013], [2.541, 9.866, 12.141], [3.066, 2.743, 14.036]]}, "structure_after_r2SCAN": {"cell_angstrom": [10.5, 10.5, 28.0], "elements": "Si Si O O Si O Si O O O O O Si O O O Si O O O O Si O O Si O O O O O Si O O O O O O Si O O Si O O O Si O O O O O O Si O Si O O O Si O Si Si O Si Si Si Si Si O Si O Si O O O O Hf O Hf O O Hf O O Hf Hf Hf O Hf Hf O Hf O O O O O O O O Hf Hf O O O Hf Hf O Hf O O O O O Hf O O Hf Hf O O O Hf O O O O O Hf O O O Hf Hf O O O O Hf Hf Hf O O O O Li Mg O O O Li Mg Mg O Li Li O Mg O", "tags": "11101100101010010100111100111001100011101110011100100000011110100000011022212222111112112111122221212221221222112112221111211121112221221121212111111111111111", "positions_angstrom": [[9.889, 8.68, 11.405], [9.769, 4.44, 11.209], [9.477, 7.725, 10.092], [8.092, 8.083, 7.882], [0.217, 2.853, 9.201], [8.614, 5.676, 11.326], [3.524, 4.917, 7.908], [3.116, 3.634, 6.963], [9.204, 10.061, 10.857], [4.098, 6.416, 5.416], [4.183, 3.286, 11.676], [0.769, 2.7, 5.987], [9.323, 1.29, 15.006], [2.774, 8.664, 6.386], [2.64, 6.227, 7.549], [7.799, 1.305, 9.571], [5.498, 5.743, 6.048], [0.344, 4.305, 9.971], [1.29, 6.825, 5.46], [4.812, 10.078, 5.98], [5.448, 9.881, 10.278], [4.511, 4.608, 10.821], [0.959, 8.617, 11.694], [3.143, 0.553, 10.878], [6.309, 0.128, 6.174], [5.06, 5.32, 7.555], [4.22, 8.666, 12.374], [4.366, 5.846, 11.864], [3.55, 4.674, 9.515], [6.863, 2.955, 7.617], [2.055, 2.389, 6.943], [5.1, 1.76, 9.32], [1.911, 9.689, 17.88], [10.346, 6.828, 7.801], [1.585, 2.335, 8.501], [8.13, 5.674, 8.895], [10.184, -0.096, 14.936], [6.938, 0.973, 13.202], [5.649, 1.948, 13.373], [6.619, 6.899, 5.992], [8.831, 1.123, 10.782], [10.269, 1.803, 10.368], [6.618, 7.879, 11.234], [3.594, 10.123, 8.415], [2.75, 7.057, 6.155], [8.494, 3.551, 10.544], [6.081, 4.662, 10.34], [6.4, 10.013, 12.785], [6.418, 1.572, 5.415], [9.166, 7.465, 5.56], [7.778, 0.901, 14.57], [3.431, 10.082, 6.809], [10.021, 4.987, 6.05], [7.791, 7.989, 6.275], [2.642, 0.963, 6.445], [6.151, 4.342, 5.441], [6.517, 0.387, 7.759], [4.428, 5.897, 13.505], [0.055, 4.336, 12.554], [4.225, 0.381, 9.755], [4.381, 2.944, 13.266], [9.66, 3.036, 7.97], [7.634, 4.896, 10.21], [9.029, 7.041, 8.722], [10.364, 6.546, 6.19], [6.956, 3.012, 5.984], [6.589, 1.735, 8.645], [8.534, 3.008, 5.588], [9.867, 3.431, 6.395], [9.184, 1.887, 16.482], [5.616, 9.042, 11.7], [7.341, 9.453, 5.722], [5.774, 6.994, 22.541], [8.166, 8.743, 20.534], [2.967, -0.007, 22.489], [2.613, 3.003, 16.014], [5.445, 1.744, 20.73], [9.583, -0.01, 21.019], [5.774, -0.006, 22.542], [2.917, 8.744, 20.532], [1.69, 6.517, 15.787], [0.192, 6.438, 14.303], [1.962, 3.12, 18.098], [1.8, 1.089, 18.614], [1.548, 9.828, 15.822], [6.918, 8.743, 22.119], [1.746, 1.265, 16.502], [8.283, 5.008, 18.292], [4.332, 6.993, 21.015], [2.527, 9.766, 14.127], [3.661, 8.648, 18.193], [3.546, 4.86, 16.666], [3.012, 6.519, 14.0], [5.445, 5.243, 20.729], [2.916, 1.744, 20.532], [0.525, -0.01, 22.545], [2.916, 5.246, 20.532], [4.52, 2.354, 16.368], [8.215, 3.494, 22.493], [9.856, 4.637, 14.587], [1.67, 5.24, 22.12], [5.774, 3.494, 22.543], [0.195, 8.742, 20.732], [3.174, 8.162, 16.213], [6.919, 5.242, 22.12], [1.67, 1.741, 22.119], [9.955, 2.518, 14.158], [6.919, 1.742, 22.12], [0.524, 3.491, 22.547], [2.965, 3.493, 22.488], [8.824, 5.152, 16.32], [8.042, 5.614, 13.932], [8.166, 1.744, 20.535], [7.179, 6.358, 15.545], [7.991, 8.069, 16.038], [2.966, 6.994, 22.491], [9.582, 6.991, 21.02], [4.333, 3.494, 21.015], [10.286, 0.553, 18.78], [9.525, 3.565, 18.916], [6.43, 5.587, 17.209], [2.647, 5.062, 18.517], [0.194, 5.241, 20.733], [4.027, 0.089, 18.885], [5.68, 8.619, 17.724], [1.277, 6.128, 17.669], [0.194, 1.742, 20.734], [5.34, 3.816, 17.357], [4.35, 3.734, 18.969], [8.026, 1.528, 12.118], [0.526, 6.991, 22.544], [1.671, 8.74, 22.118], [9.582, 3.491, 21.02], [1.209, 4.396, 15.408], [8.215, 6.994, 22.494], [8.215, -0.008, 22.492], [5.569, 6.874, 14.207], [7.568, 8.607, 18.066], [4.334, -0.005, 21.016], [8.66, 1.721, 18.329], [5.444, 8.744, 20.729], [8.648, 6.96, 18.698], [8.166, 5.245, 20.534], [3.867, 6.809, 18.911], [7.129, 9.104, 9.584], [3.935, 8.408, 14.348], [9.109, 8.259, 12.763], [7.11, 3.188, 18.08], [0.53, 8.16, 15.979], [5.613, 0.458, 17.909], [9.606, 8.386, 14.694], [7.718, 6.958, 12.509], [7.522, 0.065, 18.193], [1.328, 6.951, 12.819], [1.132, 2.756, 13.173], [4.822, 4.382, 13.98], [2.53, 9.733, 12.142], [2.966, 2.556, 13.939]]}, "run_times": ["melt and quench of 2 cells with the learned potential PET-MAD, 64 runs (158 atoms): 2,810 to 4,881 s each on 4 vCPUs (AMD EPYC, Intel Xeon).", "r²SCAN relaxation, 128 runs (158 atoms): 86 to 916 s each on 16 vCPUs (AMD EPYC, Intel Xeon).", "HSE06 single point, 4 runs (158 atoms): 367 to 1,049 s each on 16 vCPUs (AMD EPYC, Intel Xeon)."]}